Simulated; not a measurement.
{"formula": "Gd4PdGa12", "space_group": "Im-3m", "property": "plasma frequency and Fermi velocity", "method": {"name": "r²SCAN", "program": "The DFT code and BoltzTraP2 26.3.1", "known_error": "In our tests on 28 metals, its plasma frequencies missed the measured ones by 13% in the median and were mostly too high, most of all in the magnets Fe and FeSn, at 1.7 and 2.6 times the measured."}, "notes": ["BoltzTraP2 interpolated the bands from 5832 irreducible k-points. The sums over the Fermi surface are at 300 K, without spin–orbit coupling, averaged over magnetic domains. The plasma frequency is Drude's, unscreened. All electrons are taken to have one mean free path λ, which isn't calculated. Correlations that make electrons heavier are left out.", "These are the figures of the magnetic order that is given, and can change much with that order.", "The remaining notes are on the crystal's structure and ground state.", "r²SCAN can choose the wrong magnetic order in a metal."], "values": {"plasma_frequency_eV": 3.44, "rms_fermi_velocity_1e5_m_per_s": 6.19, "resistivity_times_mean_free_path_1e-16_ohm_m2": 27.7}, "structure": {"cell": {"a": 8.617}, "sites": [["Gd", "8c", 0.25, 0.25, 0.25], ["Pd", "2a", 0, 0, 0], ["Ga", "12d", 0.25, 0, 0.5], ["Ga", "12e", 0.2977, 0, 0]], "relaxed_in": "r²SCAN", "starting_structure": "a calculated one from the Materials Project"}, "ground_state": {"method": "r²SCAN", "program": "dft", "energy_above_hull_meV_per_atom": 0, "magnetic_order": "antiferromagnetic"}, "notes_on_the_results": {"notes": ["On their own k-mesh, these sums have 0.22 states per eV and atom at the Fermi level."]}, "run_times": {"this_property": ["r²SCAN single point with band energies, 25 runs (17 atoms, 7×7×7 k-mesh, spin-polarised): from 20 s (bands at 64 k-points) to 3.1 min (bands at 530 k-points) on 16 vCPUs, summing to 43 min.", "BoltzTraP2, band interpolation and Boltzmann transport, 5 runs (17 atoms, 12 bands): from 3 s (64 irreducible k-points) to 17 s (1,984 irreducible k-points) on 4 vCPUs (AMD EPYC), summing to 44 s.", "BoltzTraP2, band interpolation and Boltzmann transport (17 atoms, 12 bands, 5,832 irreducible k-points): 1.9 min on 32 vCPUs (Intel Xeon).", "Together these used 12 vCPU-hours."]}}